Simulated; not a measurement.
{"formula": "Na3AlF6", "space_group": "P2_1/c", "property": "orbital make-up of the electronic states", "method": {"name": "r²SCAN, with Löwdin's projections of the states", "program": "our DFT code", "known_error": "In our tests on 61 crystals, our DFT code and VASP agreed within 0.05 eV on a centre and 1 point on a share nine times in ten, but another choice of orbitals often changes a share by 10 to 60% of itself, and typically moves a centre by 0.1 eV, or by 0.3 for an early metal's d and 0.7 for a metal's p."}, "notes": ["Our DFT code projects the states on free atoms' orbitals, made orthogonal by Löwdin's method, and our own script averages over energy, so counts and shares are approximate.", "A shell's centre is the mean energy of the middle 80% of its filled states, over all its element's atoms, and its marks are the means around their 10% and 90% points. Its count includes its share of the bonds, so a formally empty shell has one too.", "What a shell has below the lowest energy that is counted, as in the 2s bands of N, O and F, is left out, so its count can be short.", "Energies are from the valence-band top, and states are counted down to −12 eV. A shell may have gaps between its marks, so its centre is a mean and needn't be a level. Weight in a distant band can pull a mark far out, and the centre too.", "The shares of the highest filled and the lowest empty state are means over any states that are degenerate with them. Those within 0.3 eV can differ, since a flatter band nearby can outweigh that state.", "The remaining notes are on the crystal's structure and ground state.", "The gap of a halide in r²SCAN is typically 25 to 35% too narrow, by our tests."], "caution": "Some of these results are doubtful; see the notes after them.", "structure": {"cell": {"a": 5.354, "b": 5.586, "c": 9.36, "beta": 124.57}, "sites": [["Na", "2a", 0, 0, 0], ["Na", "4e", 0.2287, 0.0583, 0.7465], ["Al", "2d", 0.5, 0, 0.5], ["F", "4e", 0.1767, 0.1748, 0.4513], ["F", "4e", 0.2687, 0.7307, 0.4333], ["F", "4e", 0.3896, 0.0479, 0.2799]], "relaxed_in": "r²SCAN", "starting_structure": "a measured one from the Crystallography Open Database"}, "values": {"filled_shells": {"Al 3p": {"electrons_per_atom": 0.5, "centre_eV": -2.59, "lower_mark_eV": -2.8, "upper_mark_eV": -1.8}, "F 2p": {"electrons_per_atom": 5.7, "centre_eV": -1.25, "lower_mark_eV": -2.9, "upper_mark_eV": -0.1}}, "shares_within_0.3_eV_of_the_valence_band_top_percent": {"F 2p": 100}, "shares_within_0.3_eV_of_the_conduction_band_bottom_percent": {"F 2p": 1, "Al 3p": 1, "the rest": 98}, "shares_of_the_highest_filled_state_percent": {"F 2p": 100}, "shares_of_the_lowest_empty_state_percent": {"the rest": 100}}, "ground_state": {"method": "r²SCAN", "program": "our DFT code", "energy_above_hull_meV_per_atom": 0, "magnetic_order": "none"}, "notes_on_the_results": {"notes": ["The rest of the states lies in shells that aren't named, such as most elements' outer s, or in no orbital, as between the atoms. At the conduction-band bottom it is so large that the named shells are a poor description. Most metals' empty p shells aren't projected on, so their neighbours' counts and shares take in part of that weight.", "The remaining notes are on the crystal's structure and ground state.", "Only estimates put some other structures of this formula higher, so one may still be lower. They rest partly on a stored DFT result in our DFT code's r²SCAN, and partly on structures that a learned potential relaxed, and DFT didn't."]}, "run_times": {"this_property": ["Our DFT code, r²SCAN single point with density of states (20 atoms, 100 k-points, 880-point k-mesh for the density of states): 34 s on 16 vCPUs (AMD EPYC)."]}}